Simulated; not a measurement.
{"formula": "C9H3F5O2", "space_group": "P-1", "property": "spin–orbit splittings at the band edges", "method": {"name": "r²SCAN with spin–orbit coupling", "program": "dft", "known_error": "In our tests on 11 semiconductors with no atom heavier than tellurium, r²SCAN's split-off energies were typically 5% under the measured ones (in Carrier and Wei, arXiv:cond-mat/0403409), while its gaps are usually too narrow, and its spin splittings have had only one test against measurement (Sakano et al., arXiv:1205.3005)."}, "notes": ["The bands, and so the gap, were made self-consistent with spin–orbit coupling, with no atom moved.", "The crystal has an inversion, which with time reversal keeps every level twofold, so no band's spins are split.", "Coordinates of k are in the reciprocal axes of the conventional cell.", "The remaining notes are on the crystal's structure and ground state.", "In a crystal of molecules, the gap in r²SCAN+rVV10 was typically 35 to 45% narrower than by G₀W₀ in our tests."], "structure": {"cell": {"a": 4.268, "b": 7.463, "c": 12.717, "alpha": 94.28, "beta": 92.34, "gamma": 103.95}, "sites": [["C", "2i", 0.004, 0.1153, 0.2907], ["C", "2i", 0.0219, 0.7397, 0.7678], ["C", "2i", 0.0266, 0.2217, 0.9326], ["C", "2i", 0.0503, 0.3968, 0.8845], ["C", "2i", 0.1673, 0.5947, 0.1933], ["C", "2i", 0.1866, 0.4374, 0.2509], ["C", "2i", 0.2464, 0.1406, 0.3702], ["C", "2i", 0.4276, 0.4574, 0.3325], ["C", "2i", 0.4607, 0.3131, 0.391], ["H", "2i", 0.2471, 0.5116, 0.9152], ["H", "2i", 0.2303, 0.1085, 0.037], ["H", "2i", 0.3509, 0.7211, 0.2169], ["O", "2i", 0.1862, 0.9207, 0.0933], ["O", "2i", 0.2573, 0.2325, 0.0068], ["F", "2i", 0.2067, 0.0483, 0.7274], ["F", "2i", 0.2598, 0.7743, 0.843], ["F", "2i", 0.2708, 0.0003, 0.4252], ["F", "2i", 0.3009, 0.6608, 0.5343], ["F", "2i", 0.3611, 0.3797, 0.6441]], "relaxed_in": "r²SCAN+rVV10", "starting_structure": "a measured one from the Crystallography Open Database"}, "values": {"r²SCAN_gap_without_the_coupling_eV": 2.83, "r²SCAN_gap_with_the_coupling_eV": 2.83, "valence_top_at": "zone-boundary point k = (0.5, 0, 0)", "conduction_bottom_at": "near k = (0, 0.17, −0.21)", "valence_spin_splitting_meV": 0, "valence_spin_splitting_coefficient_α_eV_Å": 0, "conduction_spin_splitting_meV": 0, "conduction_spin_splitting_coefficient_α_eV_Å": 0}, "ground_state": {"method": "r²SCAN+rVV10", "program": "dft", "energy_above_hull_meV_per_atom": 306, "magnetic_order": "none"}, "notes_on_the_results": {"notes": ["Without the coupling, neither edge is a threefold level that lies clear of the other bands, so no split-off energy is given.", "The remaining notes are on the crystal's structure and ground state.", "Its volume ends 5% smaller than in the measured structure from which it began. The calculation leaves out thermal and zero-point expansion."]}, "run_times": {"this_property": ["r²SCAN single point, 2 runs (38 atoms): 6 s (30 k-points) and 19 s (112 k-points) on 16 vCPUs.", "r²SCAN single point with band energies, 2 runs (38 atoms, 30 k-points): 14 s (bands at 107 k-points) and 20 s (bands at 45 k-points) on 16 vCPUs.", "r²SCAN+SOC single point with band energies (38 atoms, 30 k-points, with a search for the band edges over many further k-points): 20 s on 16 vCPUs (AMD EPYC).", "Together these used 21 vCPU-minutes."]}}